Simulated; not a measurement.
{"formula": "La6Mg23Ru", "space_group": "Fm-3m", "property": "electric field gradients and quadrupole couplings", "method": {"name": "r²SCAN", "program": "dft", "known_error": "In our tests on 74 crystals, 83 quadrupole couplings of various elements lay typically 10% from the measured ones, and within 25% four times in five, though small ones can be far off."}, "notes": ["The gradients are for atoms at rest. Vzz is the tensor's principal value of largest size. A coupling is the size of eQVzz/h, for the isotope's tabulated quadrupole moment Q (Stone, IAEA, INDC(NDS)-0833, 2021). A site's number counts its element's sites in the structure's order."], "caution": "Some of these results are doubtful; see the notes after them.", "values": {"sites": {"La": {"Vzz_1e21_V_per_m2": 6.49, "asymmetry": 0.0, "Vzz_axis": "along ⟨100⟩ (towards a neighbouring Ru)", "isotope": "139La", "quadrupole_coupling_size_MHz": 32.3, "highest_NQR_line_MHz": 6.93}, "Mg1": {"Vzz_1e21_V_per_m2": 0.0}, "Mg2": {"Vzz_1e21_V_per_m2": -0.4, "asymmetry": 0.48, "isotope": "25Mg", "quadrupole_coupling_size_MHz": 1.94, "highest_NQR_line_MHz": 0.559}, "Mg3": {"Vzz_1e21_V_per_m2": -0.36, "asymmetry": 0.0, "isotope": "25Mg", "quadrupole_coupling_size_MHz": 1.75, "highest_NQR_line_MHz": 0.524}, "Mg4": {"Vzz_1e21_V_per_m2": -0.09, "asymmetry": 0.0, "isotope": "25Mg", "quadrupole_coupling_size_MHz": 0.452, "highest_NQR_line_MHz": 0.135}, "Ru": {"Vzz_1e21_V_per_m2": 0.0}}}, "structure": {"cell": {"a": 14.637}, "sites": [["La", "24e", 0.3042, 0, 0], ["Mg", "4a", 0, 0, 0], ["Mg", "24d", 0, 0.25, 0.25], ["Mg", "32f", 0.1213, 0.1213, 0.1213], ["Mg", "32f", 0.3263, 0.3263, 0.3263], ["Ru", "4b", 0.5, 0.5, 0.5]], "relaxed_in": "r²SCAN", "starting_structure": "a calculated one from the Alexandria database"}, "ground_state": {"method": "r²SCAN", "program": "dft", "energy_above_hull_meV_per_atom": 0, "magnetic_order": "none"}, "notes_on_the_results": {"notes": ["Among the atoms of La, Vzz lies along 3 different directions.", "At Mg2, Mg3 and Mg4, a coarser mesh of k-points may change the gradient by up to a quarter, or by 0.04 × 10²¹ V/m² where it is small."]}, "run_times": {"this_property": ["r²SCAN single point with electric field gradients (30 atoms, 5×5×5 k-mesh): 14 s on 16 vCPUs (Intel Xeon).", "r²SCAN single point with electric field gradients (30 atoms, 4×4×4 k-mesh): 48 s on 4 vCPUs (Intel Xeon).", "Together these used 6.9 vCPU-minutes."]}}